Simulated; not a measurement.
{"formula": "C10H10Cl2N2S2Zn", "space_group": "C2/c", "property": "Bader charges", "method": {"name": "r²SCAN+rVV10, with Bader's analysis of the density", "program": "our DFT code", "known_error": "In our tests on over 100 crystals, our DFT code's and VASP's mean charges of an element differed by 0.01 e in the median, and by about 0.3 e at most, in perchlorates, where our DFT code's match a calculation with all the electrons."}, "notes": ["Sites are numbered by element in the order of the structure's list, and are given only where an element's atoms differ by 0.05 e or more.", "A Bader charge is not an oxidation state: in a salt it's usually smaller, and in an alloy it also counts how the atoms share the space.", "Our own script averages the atoms' charges, and gives any maximum of the density on a bond between two like atoms of a non-metal or metalloid to those atoms.", "The remaining notes are on the crystal's structure and ground state.", "In a crystal of molecules, the gap in r²SCAN+rVV10 was typically 35 to 45% narrower than by G₀W₀ in our tests."], "structure": {"cell": {"a": 9.179, "b": 11.3, "c": 13.427, "beta": 111}, "sites": [["N", "8f", 0.1231, 0.1949, 0.3775], ["H", "8f", 0.0397, 0.1877, 0.049], ["H", "8f", 0.0603, 0.4092, 0.0442], ["H", "8f", 0.1134, 0.4704, 0.8863], ["H", "8f", 0.1256, 0.1036, 0.3764], ["H", "8f", 0.216, 0.0701, 0.6928], ["Zn", "4e", 0, 0.8015, 0.25], ["C", "8f", 0.0203, 0.368, 0.4243], ["C", "8f", 0.0272, 0.2469, 0.4204], ["C", "8f", 0.1159, 0.4338, 0.3841], ["C", "8f", 0.2125, 0.3785, 0.3399], ["C", "8f", 0.2164, 0.2548, 0.3355], ["S", "8f", 0.1753, 0.3289, 0.7192], ["Cl", "8f", 0.116, 0.0835, 0.8965]], "relaxed_in": "r²SCAN+rVV10", "starting_structure": "a measured one from the Crystallography Open Database"}, "values": {"mean_charges_e": {"N": -1.34, "H": 0.19, "Zn": 1.05, "C": 0.15, "S": -0.19, "Cl": -0.69}, "charges_of_unlike_sites_e": {"H1": 0.16, "H2": 0.11, "H3": 0.09, "H4": 0.5, "H5": 0.11, "C1": 0.03, "C2": 0.45, "C3": -0.02, "C4": 0.02, "C5": 0.26}, "mean_basin_volumes_Å3": {"N": 12.9, "H": 5.4, "Zn": 12.5, "C": 10.1, "S": 29.6, "Cl": 34.7}}, "ground_state": {"method": "r²SCAN+rVV10", "program": "our DFT code", "energy_above_hull_meV_per_atom": 202, "magnetic_order": "none"}, "notes_on_the_results": {"notes": ["The remaining notes are on the crystal's structure and ground state.", "Its volume ends 6% smaller than in the measured structure from which it began. The calculation leaves out thermal and zero-point expansion."]}, "run_times": {"this_property": ["Our DFT code, r²SCAN+rVV10 single point with Bader charges (54 atoms, 75 k-points): 20 s on 16 vCPUs (AMD EPYC)."]}}